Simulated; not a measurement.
{"formula": "Y2ZnTiO6", "space_group": "R3", "property": "refractive index and optical absorption", "method": {"name": "r²SCAN by independent particles, moved to HSE06's gap, without excitons, local fields, phonons or spin–orbit coupling", "program": "dft", "known_error": "In our tests on 54 crystals with direct gaps over 1.2 eV, it missed the refractive index measured below the gap by 3% on average, while Abbe numbers were about a quarter too high, and absorption near the edge was often only half the measured."}, "notes": ["The onsets share the error of HSE06's gap. In our tests on 35 oxides of early transition metals to which it gave over 4 eV, HSE06's gap was always wider than the measured one, mostly an edge of absorption, by 1.0 eV on average.", "Coordinates of k are in the reciprocal axes of the conventional cell.", "The remaining notes are on the crystal's structure and ground state.", "In a wide-gap oxide of Ti, V, Nb, Ta, Mo or W, the gap in r²SCAN is typically 0 to 15% below the measured edge of absorption, by our tests."], "values": {"refractive_index_at_long_wavelengths": 2.05, "electronic_permittivity": 4.21, "refractive_index_at_589_nm": 2.1, "refractive_index_at_589_nm_by_polarisation": {"across c": 2.12, "along c": 2.05}, "birefringence_at_long_wavelengths": 0.063, "birefringence_at_589_nm": 0.067, "abbe_number": 34, "onset_of_direct_absorption_at_1_per_μm_eV": 5.27, "onset_above_band_gap_eV": 0.14, "onset_of_direct_absorption_at_10_per_μm_eV": 5.32, "direct_absorption_at_589_nm_per_μm": 0, "efficiency_of_an_ideal_solar_cell_0.5_μm_thick_by_direct_absorption_percent": 0.0}, "structure": {"cell": {"a": 5.457, "c": 13.905}, "sites": [["Y", "3a", 0, 0, 0], ["Y", "3a", 0, 0, 0.5003], ["Zn", "3a", 0, 0, 0.2301], ["Ti", "3a", 0, 0, 0.7218], ["O", "9b", 0.0012, 0.3974, 0.4528], ["O", "9b", 0.0718, 0.7078, 0.2906]], "relaxed_in": "r²SCAN", "starting_structure": "a calculated one from the Alexandria database"}, "ground_state": {"method": "r²SCAN", "program": "dft", "energy_above_hull_meV_per_atom": 67, "magnetic_order": "none"}, "notes_on_the_results": {"notes": ["Every transition is moved up by 1.34 eV, which makes the least direct gap 5.27 eV, as in HSE06. The band gap in HSE06 is 5.14 eV, and without phonons nothing is absorbed between the two.", "The transition across r²SCAN's least direct gap, at a point near k = (0.33, −0.32, 0.86), is weak: its Kane energy 2|p|²/m is 0.11 eV, as a mean over polarisations (0.04 across c and 0.24 along c). No transition at that point up to 3.0 eV higher has a mean Kane energy of 1 eV. But absorption is strong just above that gap, so the transition across the least direct gap doesn't describe the edge.", "Up to 12 eV, the mean ε₂, smoothed by 0.1 eV, has peaks of 4.0 at 5.7 eV, 6.0 at 8.5 eV and 4.7 at 11.0 eV."]}, "run_times": {"this_property": ["HSE06 single point with band energies (10 atoms, 50 k-points, bands at 5 k-points): 18 s on 16 vCPUs (AMD EPYC).", "r²SCAN single point with independent-particle optics (10 atoms, 5×5×5 k-mesh, 84 bands, k·p interpolation between the k-points): 30 s on 4 vCPUs (AMD EPYC).", "r²SCAN single point with independent-particle optics (10 atoms, 5×5×5 k-mesh, 1 k-point for the optics, 32 empty bands): 12 s on 4 vCPUs (AMD EPYC).", "Together these used 7.6 vCPU-minutes."]}}